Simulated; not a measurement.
{"fragment": "CH", "formula": "CH", "covered_by": "N*, 4 in the cell, or 4.0 a nm²", "face": "Rh(111)", "about": "Part of a network of reactions for the thermal atomic layer deposition of Rh on itself. The slab was cut from the crystal at rev-vdW-DF2's lattice (a = 3.811 Å), and is 6.6 Å thick, with its lowest 50% of atoms held. In rev-vdW-DF2's tests of this slab with Cl, CO and an adatom, a finer k-mesh than the energies' moved an energy of adsorption by up to 0.01 eV (0.6%), a wider cell (where the site was the same) by 0.04 eV (2.1%), and more held layers by 0.06 eV (3.0%), where the percentages are of those energies' mean size. The clean slab has no moment in rev-vdW-DF2, but r²SCAN+rVV10 has a magnetic state that is 3 meV an atom lower, which isn't used.", "method": "Plane-wave PAW DFT in our DFT code. rev-vdW-DF2 made the structures and vibrations, from starts that learned potentials proposed, and r²SCAN+rVV10, optB88-vdW and RPBE are single points on those structures. optB88-vdW is close kin to rev-vdW-DF2, so their agreement shows little. RPBE has no dispersion, so it binds large fragments too weakly, to the slab and to each other. A star marks what is adsorbed. Energies are electronic, with no zero-point energy unless they say so. PET-MAD ran with D3 dispersion. The slab is Rh64, with its lowest 32 atoms held, in a cell of 1.01 nm² by 22.5 Å, with a dipole correction. Its k-mesh is 2×2 shifted for structures and 3×3 shifted for energies, which are extrapolated from a Gaussian smearing of 0.2 eV. Each energy had a search for lower electronic states. rev-vdW-DF2's also tested for a magnet, and the other methods have spin only where it found one. In a bond or a structure the slab's atoms are marked (s) and the layer's (l), and z is from the slab's highest atom under the layer alone. Atoms count as bonded within 1.22 times the sum of their covalent radii plus 0.1 Å, and hollows of different stacking aren't told apart. Wavenumbers are with the slab held still, so by the reduced mass the stretch of a bond to one of its atoms is too low, by up to about half where that atom is much the lighter. The layer is held still too, so the stretch of a heavy atom's bond to one of its light atoms can be several times too low. The layer's copies are spectators, and whatever the equation names is added to them. Every structure has that same count, which stay whole on the slab but are arranged anew, and its energy is taken against the layer alone, as its own search arranged it, which needn't be the lowest way. What is added can squeeze the spectators into the rest of a small cell, which can cost more than on a wide face at this coverage. Only a metal atom that is added, bare or in a complex, may bond to spectators, and not if one of its ligands is their like. Any other bond to one counts as another species, and so as another step. Whether such a layer would form, or last at a process's temperature, isn't tested here.", "the_layer_alone_in_rev-vdW-DF2": {"copies_by_their_bonds": {"N to 3 Rh": 4}}, "known_errors": ["Against 9 binding energies of H, O and small molecules on Ru, Rh and Ir, derived from measurements, the mean absolute error was 0.33 eV (29% of the mean size) in rev-vdW-DF2, 0.49 (43%) in r²SCAN+rVV10, 0.33 (29%) in optB88-vdW and 0.29 (25%) in RPBE. In rev-vdW-DF2, all of them were too strong. RPBE's error is mostly that of NH₃ and two alkanes, which it binds too weakly or not at all. In rev-vdW-DF2, 7 differences between them of over 0.2 eV (0.61 on average) were 25% off, and 100% had the right sign. So rev-vdW-DF2 missed our pass mark (0.2 eV and 25%, with differences under 50% off and 85% right in sign). Trends between faces are barely tested. No measured case had a halogen, a precursor or a large ligand, or was on Mo or a compound.", "That check is of clean faces. Among spectators only two values were checked, water's binding among O on Ru and CO's barrier to burning among O on Rh (with 0.44 of a layer, against the measured 0.5), and the mean absolute error was 0.18 eV (20% of the mean size) in rev-vdW-DF2, 0.33 (37%) in r²SCAN+rVV10, 0.18 (21%) in optB88-vdW and 0.27 (30%) in RPBE. These are too few for a pass.", "A lower arrangement may exist. A fragment that is no step's reactant has seldom had such a start.", "Of 161 random states and tops on covered faces, a search twice as long from another seed found one lower by over 0.1 eV for 29 (18%), by 1.12 eV at most, and only a higher one for 25. It found one for 1 of the 2 that had none.", "In 14 random cases with no spin in the narrower cells, VASP's r²SCAN+rVV10 gave the saddles' heights over their two ends within 0.008 eV of this program's on average (1.0% of their mean size), and 0.04 eV at worst."], "search": "The learned potential PET-MAD relaxed 56 starts, and then 32 changes to the lowest. Another learned potential relaxed the lowest again. DFT relaxed 3 of the proposed structures.", "reaction": "CH4(g) → CH* + 1.5 H2(g)", "its_energy_eV": {"covered": {"rev-vdW-DF2": 0.89, "r²SCAN+rVV10": 0.93, "optB88-vdW": 0.95, "RPBE": 1.29, "range": "0.40 eV, 39% of their mean size (0.06 eV without RPBE)", "signs": "agree"}, "clean": {"rev-vdW-DF2": 0.59, "r²SCAN+rVV10": 0.6, "optB88-vdW": 0.66, "RPBE": 1.02}}, "rise_from_the_clean_face_eV": {"rev-vdW-DF2": 0.3, "r²SCAN+rVV10": 0.34, "optB88-vdW": 0.29, "RPBE": 0.27, "range": "0.07 eV, 23% of their mean size (0.05 eV without RPBE)", "signs": "agree"}, "in_rev-vdW-DF2": {"bonded": "C to 3 Rh", "bonded_on_the_clean_face": "C to 3 Rh", "bonds_to_the_slab_Å": {"C1–Rh(s)": [1.97, 1.97, 1.97]}, "own_bonds_Å": {"C1–H2": 1.1}, "bader_charge_e": -0.24, "bader_charges_e": {"C1": -0.35, "H2": 0.11}, "work_function_eV": {"the_layer_alone": 5.8, "with_it": 5.62}, "wavenumbers_cm-1": "398 404 628 687 696 2992", "to_the_nearest_spectators_Å": ["C1–N(l) 4.10", "C1–N(l) 4.12", "C1–N(l) 4.12"], "structure_Å": "C1 0.00 0.00 1.25; H2 0.00 0.01 2.35; Rh(s) -1.31 0.81 0.01; Rh(s) -0.05 -1.54 0.01; Rh(s) 1.35 0.74 0.01; N(l) 2.79 -3.00 1.08; N(l) -4.04 -0.79 1.03; N(l) 1.35 3.89 1.05"}, "run_times": ["a search for a fragment's layers with the learned potential PET-MAD (84 atoms): 974 s on 16 vCPUs (AMD EPYC).", "anneals by molecular dynamics, and relaxations with a learned potential, and not DFT (68 atoms): 95 s on one shared H100.", "relaxations with a learned potential, and not DFT, 2 runs (68 to 70 atoms): 1 s each on one shared H100.", "rev-vdW-DF2 relaxation of a slab in our DFT code, 7 runs (68 to 70 atoms): 28 to 292 s each on 16 vCPUs (AMD EPYC, Intel Xeon).", "rev-vdW-DF2 single point on a slab in our DFT code, with a search for lower electronic states, 3 runs (68 to 70 atoms): 59 to 474 s each on 16 vCPUs (AMD EPYC, Intel Xeon).", "a search for a fragment's poses with the learned potential PET-MAD (66 atoms): 58 s on 16 vCPUs (AMD EPYC).", "a search for a fragment's poses among spectators with the learned potential PET-MAD (70 atoms): 96 s on 16 vCPUs (Intel Xeon).", "r²SCAN+rVV10 single point on a slab in our DFT code, with a search for lower electronic states, 2 runs (68 to 70 atoms): 112 to 365 s each on 16 vCPUs (AMD EPYC, Intel Xeon).", "optB88-vdW single point on a slab in our DFT code, with a search for lower electronic states, 2 runs (68 to 70 atoms): 33 to 100 s each on 16 vCPUs (AMD EPYC, Intel Xeon).", "RPBE single point on a slab in our DFT code, with a search for lower electronic states, 2 runs (68 to 70 atoms): 34 to 53 s each on 16 vCPUs (AMD EPYC, Intel Xeon).", "rev-vdW-DF2 force constants of an adsorbate by finite differences in our DFT code (70 atoms): 269 s on 16 vCPUs (Intel Xeon)."]}